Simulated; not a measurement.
{"formula": "SrLaN2", "space_group": "C2/m", "property": "relaxed structure and formation energy", "method": {"name": "r²SCAN", "program": "dft", "known_error": "On compounds other than oxides and halides in our tests, it missed measured formation enthalpies by 0.06 eV per atom and volumes by 1.6% on average. Its competing phases and elements may have used any of our builds. Put on one zero, their energies agreed within 0.13 meV per atom in nine of ten, but about one magnetic run in fifty ended in another state."}, "notes": ["A learned potential took the relaxation's first steps, and DFT finished it. No distortion of lower symmetry was looked for, except any that an order of spins or orbitals brings, so the crystal may be unstable against one.", "The hull is built from a list of measured and predicted phases of these elements, in the same method. Most of those were relaxed by a learned potential and then loosely by DFT, which in a few left the potential's cell as it was.", "The states at the Fermi level are averaged over about 0.1 eV.", "A label such as N1 counts that element's sites, in the structure's order.", "The formation energy is relative to fcc Sr (ferromagnetic in r²SCAN, unlike the real metal; the moments lower that metal by about 8 meV per Sr atom), double hcp La and N₂ molecules."], "caution": "Some of these results are doubtful; see the notes after them.", "values": {"formation_energy_eV_per_atom": -1.062, "energy_above_hull_meV_per_atom": 43, "cohesive_energy_eV_per_atom": 4.89, "band_gap_eV": 0.0, "states_at_fermi_level_per_eV_per_atom": 0.2, "unenhanced_sommerfeld_coefficient_mJ_per_K2_per_mol_of_atoms": 0.47, "density_g_per_cm3": 5.32, "volume_Å3_per_atom": 19.86, "magnetic_order": "ferrimagnetic", "kind_of_order_is_decided_in_this_method": true, "net_moment_μB_per_formula_unit": 0.0, "dimensions_of_bonding": 3, "is_polar": false, "nearest_neighbours_Å": {"N–N": 1.34, "La–N": 2.39, "Sr–N": 2.62}, "neighbours": {"Sr": "7 N at 2.62 to 2.84 Å", "La": "4 N (2 at 2.39, 1 at 2.41 and 1 at 2.65 Å), 5 Sr (1 at 3.64, 2 at 3.65 and 2 at 3.96 Å) and 5 La (2 at 3.64, 2 at 3.73 and 1 at 3.98 Å)", "N1": "3 La (2 at 2.39 and 1 at 2.65 Å) and 3 Sr (1 at 2.75 and 2 at 2.84 Å)", "N2": "1 N at 1.34 Å, 1 La at 2.41 Å and 4 Sr (2 at 2.62 and 2 at 2.71 Å)"}, "shortest_distances_of_other_pairs_Å": {"Sr–Sr": 3.58}, "lowest_mixture_of_other_formulas": [{"formula": "LaN", "space_group": "I4mm", "share_of_atoms": 0.5, "formation_energy_eV_per_atom": -1.531, "structure_is_from": "our own calculations"}, {"formula": "SrN", "space_group": "C2/m", "share_of_atoms": 0.5, "formation_energy_eV_per_atom": -0.679, "structure_is_from": "the Materials Project"}], "energy_above_that_mixture_meV_per_atom": 43}, "structure": {"cell": {"a": 12.875, "b": 3.727, "c": 6.627, "beta": 92.62}, "sites": [["Sr", "4i", 0.1293, 0, 0.4124], ["La", "4i", 0.3595, 0, 0.1129], ["N", "4i", 0.24, 0, 0.7769], ["N", "4i", 0.4759, 0, 0.4081]], "relaxed_in": "r²SCAN", "before_relaxation": {"source": "a calculated one, made by putting other elements into a structure from the Materials Project or the Crystallography Open Database and relaxing it with the learned potential PET-OMat", "space_group": "C2/m", "cell": {"a": 12.849, "b": 3.731, "c": 6.706, "beta": 92.82}, "sites": [["Sr", "4i", 0.1274, 0, 0.4094], ["La", "4i", 0.359, 0, 0.1177], ["N", "4i", 0.2428, 0, 0.7803], ["N", "4i", 0.4755, 0, 0.4073]]}}, "notes_on_the_results": {"notes": ["Through its 7 N, Sr shares faces with 3 Sr, edges with 4 Sr and 3 La, and corners with 7 La. Through its 4 N, La shares edges with 3 Sr and 2 La, and corners with 7 Sr and 2 La (La–N–La 102°).", "The LaN in the mixture lies 12 meV per atom below a measured form, which is in space group Fm-3m (COD 1537959).", "Another structure of this formula, one built by analogy with a form of SrCeN₂, in space group C2/m too but with its atoms arranged differently, lies 125 meV per atom above the crystal.", "DFT often gives a metal weak moments that the real one lacks, so this one's may not be real.", "It has no gap, as the valence and conduction bands overlap, by at least 0.38 eV.", "Its bands, in r²SCAN, touch or overlap only slightly, and that functional can close a real gap."]}, "run_times": {"relaxation_and_ground_state": ["r²SCAN single point, 4 runs (8 atoms): from 17 s (60 k-points, spin-polarised) to 1.9 min (600 k-points, spin-polarised) on 4 vCPUs (Intel Xeon), summing to 3.2 min.", "r²SCAN relaxation, 2 runs (8 atoms, 240 k-points): 51 s (spin-polarised, 8 steps) and 89 s (9 steps) on 4 vCPUs (AMD EPYC).", "r²SCAN relaxation (8 atoms, 600 k-points, spin-polarised, 6 steps): 42 s on 16 vCPUs (Intel Xeon).", "r²SCAN single point (8 atoms, 270 k-points, light settings): 12 s on 4 vCPUs (AMD EPYC).", "r²SCAN single point, 12 runs (spin-polarised, light settings): from 7 s (8 atoms, 270 k-points) to 20 s (16 atoms, 162 k-points) on 16 vCPUs (AMD EPYC), summing to 2.4 min.", "r²SCAN single point with band energies (8 atoms, 600 k-points, bands at 366 k-points, spin-polarised): 54 s on 4 vCPUs (AMD EPYC 9R45).", "r²SCAN single point with band energies (8 atoms, 600 k-points, bands at 366 k-points, spin-polarised): 4 s on one H100 GPU.", "r²SCAN single point with band energies, 3 runs (8 atoms, 600 k-points, spin-polarised): from 2.2 min (bands at 17 k-points) to 3.4 min (bands at 55 k-points) on 4 vCPUs, summing to 8.0 min.", "Together these used 1.8 vCPU-hours and 4 s of an H100."]}}